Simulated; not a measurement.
{"formula": "BaSbSe2F", "space_group": "P-1", "property": "band gap under pressure", "method": {"name": "r²SCAN+rVV10, from cells of slightly less and more volume with the shape and atoms relaxed, at 0 K", "program": "dft", "known_error": "In our tests of r²SCAN on nine mostly stiff crystals without moments, the gap's dE/d ln V was on average 1.0 eV from the measured one and its dE/dP 7 meV per GPa, though a soft crystal's error per GPa can be many times that."}, "notes": ["Its molecules, chains or layers are only weakly bound to one another, so the modulus, and any slope per GPa, is rough.", "The slopes leave out spin–orbit coupling, which can change them.", "The remaining notes are on the crystal's structure and ground state.", "The gap in r²SCAN+rVV10 is typically 20 to 30% too narrow, by our tests."], "caution": "The crystal's structure or ground state is in some doubt; see the notes after the results.", "structure": {"cell": {"a": 6.23, "b": 6.332, "c": 13.815, "alpha": 94.9, "beta": 85.35, "gamma": 90.18}, "sites": [["Ba", "2i", 0.228, 0.0154, 0.1065], ["Ba", "2i", 0.272, 0.4761, 0.8923], ["Sb", "2i", 0.2649, -0.0307, 0.6255], ["Sb", "2i", 0.2303, 0.621, 0.3747], ["Se", "2i", 0.1628, 1.0301, 0.3716], ["Se", "2i", 0.2124, 0.5282, 0.1956], ["Se", "2i", 0.2886, 0.957, 0.8055], ["Se", "2i", 0.3446, 0.3747, 0.6176], ["F", "2i", -0.0003, 0.746, 0.9982], ["F", "2i", 0.4999, 0.2489, 0.0016]], "relaxed_in": "r²SCAN+rVV10", "starting_structure": "a calculated one from the Alexandria database"}, "values": {"gap_slope_with_pressure_meV_per_GPa": -125, "gap_slope_with_log_volume_eV": 3.2, "least_direct_gap_slope_with_log_volume_eV": 2.17, "hydrostatic_bulk_modulus_GPa": 25.6}, "ground_state": {"method": "r²SCAN+rVV10", "program": "dft", "energy_above_hull_meV_per_atom": 0, "band_gap_eV": 1.42, "band_gap_with_spin_orbit_eV": 1.34, "magnetic_order": "none"}, "notes_on_the_results": {"notes": ["With 2% less and more volume (steps of 0.02 in ln V), and the shape and atoms relaxed, the pressure changes by +0.56 and −0.47 GPa, which is a bulk modulus of 25.6 GPa. Each 1% of volume changes a by 0.20%, b by 0.26% and c by 0.50%, and the angles too.", "The r²SCAN+rVV10 gap changes by −61 meV when squeezed and by +67 meV when stretched, so dE/d ln V is 3.20 eV and dE/dP is −125.1 meV per GPa.", "The least direct gap changes by −42 meV when squeezed and by +44 meV when stretched, so its dE/d ln V is 2.17 eV and its dE/dP is −84.8 meV per GPa.", "The remaining notes are on the crystal's structure and ground state.", "The crystal's relaxation moved far from the starting structure."]}, "run_times": {"this_property": ["r²SCAN+rVV10 relaxation in a fixed cell, 9 runs (20 atoms, 72 k-points): from 32 s (1 step) to 2.6 min (7 steps) on 16 vCPUs (Intel Xeon), summing to 13 min.", "r²SCAN+rVV10 single point with band energies, 3 runs (20 atoms, 18 k-points, bands at 64 k-points): 38 to 41 s each on 16 vCPUs (Intel Xeon), summing to 2.0 min.", "Together these used 4.1 vCPU-hours."]}}